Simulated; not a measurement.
{"formula": "Pr2Te4O11", "space_group": "C2/c", "property": "relaxed structure and ground state", "method": {"name": "r²SCAN+D4", "program": "our DFT code", "in_general": "The crystal is relaxed with density functional theory in our DFT code, a plane-wave PAW code, using r²SCAN+D4, with spin. That is r²SCAN, a meta-GGA functional, with the D4 correction for dispersion forces. DFT starts from a learned potential's guess (PET-MAD or PET-OMat) where that lies near the starting structure, and from the starting structure too where the guess goes far. A few collinear magnetic orders are tried wherever a moment survives, and the relaxation keeps the starting symmetry unless such an order lowers it. All this is at 0 K, for perfectly ordered crystals, without zero-point energy, spin–orbit coupling or a Hubbard U. D4 adds an attraction between pairs of atoms, whose strength goes by their elements, their numbers of neighbours and their estimated charges, and a term for triples. For many elements the pairs' strength can change abruptly with the number of neighbours, which put steps of up to 40 meV per atom in the energies of their measured crystals as we scaled the cells. Such steps turned up with Be, Na, Mg, K, Ca, Cr, Mn, Fe, Co, Ni, Rb, Sr, Tc, Ru, Pd, In, Sn, Cs, Ba, Eu, Re, Os, Tl and Pb, though seldom with some of them. Smaller ones, of up to about 7 meV per atom, also turned up with some of the other elements, most often Mo and W.", "caveats": ["Holding 4f in the core leaves false steps in formation energy. Beyond La's own error against measurement, our sesquioxides in plain r²SCAN are bound too weakly by 0.4 eV for each Pr, 0.25 for Nd and 0.1 for Sm, and too strongly by up to 0.1 for Tb to Er and 0.2 for Tm.", "The steps are smaller in alloys. The energy above competing phases mostly cancels these steps. A frozen 4f shell overstates the lanthanides' contraction. In our r²SCAN tests against measured cells, insulators' volumes were typically 2% too large with Pr or Nd and 1 to 2% too small with Dy to Tm, against 0.5% too large with Y, La or Lu.", "Pr's filled 4f level can really lie above the anions' bands, and narrow the gap greatly. Pr₂O₃'s measured optical gap is 3.9 eV (quoted by Boust et al., arXiv:2110.00400), while in our test HSE06 gave 5.3 with that shell frozen.", "Our PAW files hold the 4f electrons of Pr in the core, as those of a trivalent ion, so its 4f moments and levels are left out unless a method treats that shell by name."]}, "notes": ["Pr is calculated as trivalent, with its 4f electrons held in the core, so their moment and levels are left out. Its PAW file is pslibrary's, regenerated by Quantum ESPRESSO 7.5's atomic code with an added f projector that was set by agreement with VASP."], "values": {"volume_Å3_per_atom": 15.45, "density_g_per_cm3": 6.12, "formation_energy_eV_per_atom": -1.994, "band_gap_eV": 3.82, "least_direct_gap_eV": 4.0, "magnetic_order_without_4f_moments": "none"}, "structure": {"cell": {"a": 12.71, "b": 5.254, "c": 16.355, "beta": 105.89}, "sites": [["Pr", "8f", 0.118, 0.2437, 0.0375], ["Te", "8f", 0.12, 0.2279, 0.7027], ["Te", "8f", 0.1299, 0.22, 0.3711], ["O", "4e", 0, 0.6482, 0.25], ["O", "8f", 0.0261, 0.0964, 0.6013], ["O", "8f", 0.0731, 0.3756, 0.4529], ["O", "8f", 0.1469, 0.4464, 0.1731], ["O", "8f", 0.2068, 0.04, 0.9411], ["O", "8f", 0.2502, 0.431, 0.3711]], "relaxed_in": "r²SCAN+D4", "starting_structure": "a measured one from the Crystallography Open Database", "before_relaxation": {"space_group": "C2/c", "cell": {"a": 12.688, "b": 5.236, "c": 16.292, "beta": 106.05}, "sites": [["Pr", "8f", 0.1189, 0.2442, 0.0376], ["Te", "8f", 0.1198, 0.2296, 0.703], ["Te", "8f", 0.1295, 0.2224, 0.3714], ["O", "4e", 0, 0.6458, 0.25], ["O", "8f", 0.0266, 0.0948, 0.6014], ["O", "8f", 0.0724, 0.3795, 0.4528], ["O", "8f", 0.1476, 0.4453, 0.1727], ["O", "8f", 0.2068, 0.0394, 0.9422], ["O", "8f", 0.2495, 0.4336, 0.3703]]}}, "measured": ["Measured at an unlisted temperature: a = 12.688 Å, b = 5.236 Å, c = 16.292 Å and β = 106.05° (Ijjaali et al., Journal of Alloys and Compounds 354, 115, 2003; COD 1531569). The relaxed volume is 1.0% larger. In the measured cell, the relaxed fractional coordinates put every atom within 0.03 Å of its measured place."], "notes_on_the_results": {"notes": ["Relaxed Pr₂Te₄O₁₁: space group C2/c, 34 atoms in the primitive cell, 15.45 Å³ per atom, 6.12 g/cm³", "Neighbours: Pr has 8 O at 2.40 to 2.61 Å [1 more O at 3.52 Å]. Te1 has 4 O (3 at 1.84 to 2.00 and 1 at 2.44 Å) [TeO₃ trigonal pyramid]. Te2 has 3 O (1 at 1.87, 1 at 1.88 and 1 at 1.89 Å) [TeO₃ trigonal pyramid]. O1 has 2 Te at 2.00 Å (142° apart). O2, O3 and O5 have 1 Te at 1.87 to 1.89 Å and 2 Pr at 2.41 to 2.61 Å. O4 has 1 Te at 1.84 Å and 1 Pr at 2.40 Å. O6 has 2 Te at 1.89 and 2.44 Å and 1 Pr at 2.52 Å. The shortest Pr–Pr distance is 3.88 Å.", "Formation energy: −1.994 eV per atom, from double hcp Pr (space group P6_3/mmc), trigonal Te (space group P3_121) and O₂ molecules.", "Holding 4f in the core leaves false steps in formation energy. Beyond La's own error against measurement, our sesquioxides in plain r²SCAN are bound too weakly by 0.4 eV for each Pr, 0.25 for Nd and 0.1 for Sm, and too strongly by up to 0.1 for Tb to Er and 0.2 for Tm. Gd's and Lu's, with 4f in the valence, are 0.15 and 0.2 too weak on that scale. The steps are smaller in alloys. The energy above competing phases mostly cancels these steps. A frozen 4f shell overstates the lanthanides' contraction. In our r²SCAN tests against measured cells, insulators' volumes were typically 2% too large with Pr or Nd and 1 to 2% too small with Dy to Tm, against 0.5% too large with Y, La or Lu. Pr's filled 4f level can really lie above the anions' bands, and narrow the gap greatly. Pr₂O₃'s measured optical gap is 3.9 eV (quoted by Boust et al., arXiv:2110.00400), while in our test HSE06 gave 5.3 with that shell frozen.", "Magnetism: no moments survive from a start with parallel spins. Pr's 4f moment is left out, since its 4f electrons are held in the core.", "Band gap (r²SCAN+D4): 3.82 eV, indirect, from Γ to a point near k = (0, 0.42, 0). The least direct gap is 4.00 eV, at a point near k = (1, 0.34, 0). Here k is in the reciprocal axes of the conventional cell."]}, "run_times": {"this_calculation": ["The learned potential PET-OMat, first guess at the structure, which DFT may not use (34 atoms): 18 s on 4 vCPUs (AMD EPYC).", "Our DFT code, r²SCAN+D4 single point, 2 runs (34 atoms): 11 s (25 k-points, spin-polarised) and 23 s (98 k-points) on 16 vCPUs (AMD EPYC).", "Our DFT code, r²SCAN+D4 relaxation (34 atoms, 25 k-points, 10 steps): 38 s on 16 vCPUs (Intel Xeon).", "Our DFT code, r²SCAN+D4 single point with band energies, 3 runs (34 atoms, 25 k-points): from 13 s (bands at 45 k-points) to 26 s (bands at 48 k-points) on 16 vCPUs, summing to 56 s.", "Together these used 35 vCPU-minutes."]}}